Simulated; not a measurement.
{"material": "amorphous B₃₇N₂₅Si₂₂H₁₆ at 2.419 g/cm³", "family": "covalent amorphous films", "design": {"base": "B", "second": "H", "second_percent": 16, "third": "N", "third_percent": 25, "fourth": "Si", "fourth_percent": 22, "packing": 92}, "nominal_atomic_percent": {"B": 37.0, "H": 16.0, "N": 25.0, "Si": 22.0}, "method": "One cell of this glass, which learned potentials quenched from the melt and DFT then relaxed. One cell's values scatter about the glass's. Springs hindered gas molecules from forming while it was hot, and where there is Si they also hinder any O from bonding to C or H. The density is an input. So fast a quench leaves far more dangling bonds than a real film has, and the composition may really crystallise or unmix. VASP then calculated the cells in r²SCAN+rVV10 at one k-point, without spin. A cell counts as relaxed if no force is over 0.15 eV/Å. A learned potential proposes how the ions follow a strain or a field, and directions in which it slides are pinned. That can leave one cell's modulus a fifth too high. The moduli are Voigt's averages, an upper bound. Neighbours are counted within 0.4 Å of the sum of their covalent radii but not across four-membered rings, and their means are over the atoms other than hydrogen. The mean bond length averages each kind of bond's median, and leaves out bonds to hydrogen. The formation energy is from the elements' crystals and molecules, whose runs had their own cutoff and k-meshes, with no correction. The electrons' responses are plain r²SCAN's. The spectrum is of independent electrons on a finer mesh, with the empty bands raised by HSE06's shift. The index is at 633 nm, from ε∞ in a finite field, with that spectrum's dispersion. A defect's absorption can pull a cell's index below √ε∞.", "check_against_measurements": {"summary": "Against measurements on deposited films, at their measured densities, this method's mean error, and its root-mean-square error in a change, were: Young's modulus 15% high and 31% (9 cases, and 4 with no value); index 31% high and 76% (10 cases, and 7 with no value); dielectric constant κ 4% low and 23% (13 cases, and 1 with no value). Over amorphous materials of all sorts, they were 1% high and 2% for 50 bond lengths, and 1% high and 13% for 53 coordination numbers. The index did no better than predicting no change. No formation energy or thermal conductivity was compared.", "properties": {"Young's modulus": {"bar": "missed, with an error in a change of 31%, against a bar of 22% and 143% for predicting no change", "least_change_taken_as_resolved": "37%"}, "dielectric constant κ": {"bar": "missed, with an error in a change of 23%, against a bar of 15% and 40% for predicting no change", "least_change_taken_as_resolved": "27%"}, "mean bond length": {"bar": "missed, with an error in a change of 2.7% among films, against a bar of 2% and 22% for predicting no change", "least_change_taken_as_resolved": "4%"}, "mean coordination number": {"bar": "missed, with an error in a change of 13% (15% among films), against a bar of 10% and 69% for predicting no change", "least_change_taken_as_resolved": "17%"}}, "failed": {"refractive index": "an error in a change of 76%, against a bar of 3.5% and 18% for predicting no change"}}, "atoms_in_the_cell": {"B": 42, "H": 18, "N": 28, "Si": 25}, "density_g_per_cm3": 2.419, "youngs_modulus_gpa": 199.748, "mean_coordination": 3.968, "mean_bond_length_angstrom": 1.778, "formation_energy_ev_per_atom": -0.39, "pressure_gpa": 2.184, "static_dielectric_constant": 10.092, "refractive_index": 2.874, "bulk_modulus_gpa": 133.658, "shear_modulus_gpa": 79.84, "electronic_dielectric_constant": 6.981, "hse06_gap_between_levels_at_gamma_ev": 1.243, "failures": [], "structure_from_the_learned_potential": {"cubic_cell_side_angstrom": 10.245, "positions_angstrom": {"B": [[5.38, 8.336, 8.533], [2.881, 0.3, 5.065], [5.608, 4.626, 3.494], [5.599, 6.694, 4.075], [5.974, 2.338, 1.644], [4.012, 0.668, 0.286], [3.601, 2.372, 10.227], [0.288, 0.217, 4.8], [7.892, 0.169, 4.779], [6.665, 9.243, 6.58], [3.158, 8.777, 2.444], [7.405, 6.615, 1.809], [4.441, 7.855, 1.854], [5.485, 0.683, 1.322], [6.172, 1.884, 8.99], [4.824, 3.388, 0.862], [2.313, 5.677, 2.983], [5.348, 0.273, 4.921], [1.558, 4.244, 2.542], [1.149, 3.183, 7.75], [1.463, 8.63, 1.955], [5.425, 6.327, 2.31], [6.339, 3.041, 0.053], [9.282, 2.853, 6.512], [4.891, 3.172, 9.307], [9.986, 0.365, 0.601], [6.279, 5.819, 0.876], [4.262, 2.549, 4.333], [1.453, 2.117, 3.962], [6.615, 1.992, 3.686], [9.698, 1.644, 8.638], [4.577, 4.629, 8.388], [0.444, 9.558, 8.645], [5.086, 4.839, 1.633], [7.238, 2.178, 7.69], [5.609, 0.394, 9.81], [8.304, 9.029, 2.186], [4.44, 1.453, 8.96], [4.249, 1.9, 1.559], [9.151, 9.471, 6.629], [6.745, 1.428, 0.364], [6.948, 3.612, 3.26]], "H": [[5.724, 10.055, 2.086], [5.692, 2.962, 6.537], [9.086, 8.27, 2.876], [4.241, 8.504, 8.943], [2.625, 2.225, 5.632], [5.042, 4.991, 7.326], [0.753, 9.369, 2.534], [7.071, 6.781, 6.132], [3.302, 9.877, 2.882], [0.206, 4.93, 9.278], [6.166, 5.501, 4.365], [7.453, 9.294, 2.966], [6.515, 7.443, 4.228], [9.578, 4.689, 2.641], [3.87, 1.117, 7.963], [0.949, 6.949, 8.222], [3.505, 1.907, 2.488], [7.851, 1.083, 0.419]], "N": [[2.763, 8.071, 6.918], [6.688, 2.821, 6.553], [0.133, 9.106, 7.319], [7.908, 9.358, 7.325], [4.452, 3.982, 4.256], [1.069, 0.937, 0.798], [9.22, 9.982, 5.289], [7.823, 1.179, 3.796], [2.845, 1.809, 4.71], [0.837, 7.549, 4.923], [4.105, 9.83, 5.241], [1.251, 3.809, 1.17], [0.421, 3.237, 6.487], [2.467, 4.889, 5.962], [1.572, 10.052, 5.342], [6.637, 9.936, 5.317], [0.675, 2.41, 8.857], [7.624, 7.984, 1.209], [6.25, 9.29, 9.472], [8.739, 2.109, 7.655], [1.651, 9.147, 9.283], [9.566, 0.257, 9.327], [9.139, 0.003, 1.683], [1.25, 3.487, 3.734], [4.423, 6.809, 5.004], [5.533, 8.552, 7.082], [0.378, 1.218, 3.786], [5.351, 1.588, 4.314]], "Si": [[2.771, 4.364, 7.566], [2.24, 7.66, 8.515], [9.106, 6.318, 2.82], [7.74, 3.574, 5.366], [8.125, 5.772, 6.324], [2.261, 9.883, 0.54], [1.179, 5.212, 0.121], [9.93, 6.237, 4.973], [0.979, 4.353, 5.24], [1.62, 2.424, 0.14], [8.593, 3.606, 2.135], [8.036, 9.377, 9.01], [5.848, 6.25, 9.13], [5.949, 8.106, 0.606], [8.116, 5.811, 8.675], [7.669, 4.464, 0.212], [4.217, 8.223, 6.026], [3.449, 5.388, 4.625], [9.194, 1.403, 2.769], [1.82, 7.442, 3.459], [3.539, 6.124, 1.534], [1.337, 8.585, 6.169], [8.822, 7.564, 10.08], [0.417, 7.104, 1.212], [3.265, 5.883, 9.492]]}}, "structure_relaxed_by_dft": {"cubic_cell_side_angstrom": 10.245, "positions_angstrom": {"B": [[5.356, 8.307, 8.513], [2.894, 0.306, 5.062], [5.648, 4.666, 3.52], [5.638, 6.598, 4.094], [5.957, 2.336, 1.638], [3.985, 0.647, 0.304], [3.581, 2.36, 10.224], [0.303, 0.222, 4.794], [7.897, 0.162, 4.757], [6.658, 9.239, 6.56], [3.219, 8.754, 2.676], [7.468, 6.615, 1.723], [4.457, 7.883, 1.925], [5.467, 0.678, 1.335], [6.164, 1.858, 9.0], [4.814, 3.383, 0.838], [2.261, 5.709, 3.007], [5.356, 0.278, 4.925], [1.528, 4.287, 2.544], [1.128, 3.169, 7.73], [1.507, 8.636, 1.932], [5.38, 6.246, 2.335], [6.347, 3.022, 0.048], [9.263, 2.824, 6.488], [4.889, 3.151, 9.301], [9.982, 0.351, 0.59], [6.288, 5.844, 0.859], [4.273, 2.558, 4.323], [1.476, 2.114, 3.938], [6.625, 1.981, 3.684], [9.683, 1.646, 8.62], [4.566, 4.598, 8.38], [0.438, 9.563, 8.631], [5.036, 4.874, 1.52], [7.218, 2.144, 7.68], [5.597, 0.363, 9.827], [8.319, 9.029, 2.156], [4.425, 1.426, 8.969], [4.226, 1.901, 1.558], [9.147, 9.488, 6.608], [6.735, 1.402, 0.367], [6.96, 3.618, 3.256]], "H": [[5.724, 10.07, 2.116], [5.657, 2.97, 6.56], [9.067, 8.219, 2.915], [4.213, 8.54, 8.916], [2.624, 2.231, 5.627], [5.059, 5.067, 7.366], [0.75, 9.287, 2.587], [7.037, 6.794, 6.203], [3.288, 9.92, 2.972], [0.173, 4.965, 9.247], [6.278, 5.458, 4.397], [7.47, 9.262, 2.955], [6.58, 7.33, 4.187], [9.559, 4.725, 2.676], [3.87, 1.101, 7.954], [0.993, 6.978, 8.214], [3.484, 1.919, 2.486], [7.84, 1.048, 0.434]], "N": [[2.776, 8.07, 6.891], [6.655, 2.81, 6.556], [0.116, 9.121, 7.314], [7.901, 9.37, 7.303], [4.467, 3.991, 4.249], [1.032, 0.964, 0.795], [9.225, 9.989, 5.267], [7.822, 1.163, 3.758], [2.862, 1.817, 4.708], [0.797, 7.567, 4.942], [4.121, 9.854, 5.271], [1.227, 3.838, 1.148], [0.404, 3.227, 6.472], [2.462, 4.87, 5.962], [1.582, 10.072, 5.361], [6.64, 9.928, 5.296], [0.648, 2.422, 8.844], [7.674, 8.003, 1.164], [6.236, 9.245, 9.479], [8.725, 2.094, 7.63], [1.65, 9.179, 9.264], [9.546, 0.262, 9.325], [9.151, 10.216, 1.689], [1.255, 3.485, 3.728], [4.486, 6.747, 5.041], [5.539, 8.53, 7.064], [0.403, 1.208, 3.769], [5.364, 1.595, 4.307]], "Si": [[2.795, 4.328, 7.55], [2.293, 7.713, 8.504], [9.131, 6.438, 2.785], [7.702, 3.566, 5.367], [8.109, 5.786, 6.316], [2.219, 9.876, 0.584], [1.157, 5.23, 0.087], [9.919, 6.254, 4.948], [0.964, 4.35, 5.224], [1.6, 2.438, 0.136], [8.636, 3.618, 2.147], [8.02, 9.368, 8.986], [5.782, 6.284, 9.132], [5.96, 8.082, 0.658], [8.05, 5.796, 8.679], [7.673, 4.434, 0.231], [4.228, 8.216, 5.982], [3.439, 5.385, 4.606], [9.219, 1.388, 2.761], [1.92, 7.531, 3.539], [3.489, 6.209, 1.606], [1.333, 8.595, 6.17], [8.875, 7.555, 10.0], [0.451, 7.148, 1.192], [3.281, 5.907, 9.528]]}}, "run_times": ["melt and quenches on learned NEPs in LAMMPS, and an anneal on PET-MAD-S 1.6, 6 runs (113 to 115 atoms): 4,989 to 7,455 s each on 4 vCPUs (AMD EPYC).", "r²SCAN+rVV10 relaxation in VASP, 4 runs (113 to 115 atoms): 482 to 750 s each on 16 vCPUs (AMD EPYC).", "r²SCAN response to a field in VASP, 3 runs (113 atoms): 860 to 1,927 s each on 16 vCPUs (AMD EPYC).", "r²SCAN+rVV10 force constants in VASP, 3 runs (113 atoms): 434 to 975 s each on 16 vCPUs (AMD EPYC, Intel Xeon).", "r²SCAN+rVV10 elastic constants in VASP, 4 runs (113 to 115 atoms): 832 to 1,212 s each on 16 vCPUs (AMD EPYC).", "HSE06 levels in VASP, 3 runs (113 atoms): 85 to 120 s each on 16 vCPUs (AMD EPYC).", "r²SCAN optical spectrum in VASP, 3 runs (113 atoms): 278 to 470 s each on 16 vCPUs (AMD EPYC)."]}